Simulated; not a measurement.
{"formula": "Ba2Pd4AgSn3", "space_group": "P-4m2", "property": "electric field gradients and quadrupole couplings", "method": {"name": "r²SCAN", "program": "our DFT code", "known_error": "In our tests on 74 crystals, 83 quadrupole couplings of various elements lay typically 10% from the measured ones, and within 25% four times in five, though small ones can be far off."}, "notes": ["The gradients are for atoms at rest. Vzz is the tensor's principal value of largest size. A coupling is the size of eQVzz/h, for the isotope's tabulated quadrupole moment Q (Stone, IAEA, INDC(NDS)-0833, 2021). A site's number counts its element's sites in the structure's order.", "Spin–orbit coupling is left out, which can move the gradients at and beside Sn. In our tests it moved some heavy elements' by next to nothing, and Bi's in Bi₂Se₃ by over half."], "caution": "Some of these results are doubtful; see the notes after them.", "values": {"sites": {"Ba": {"Vzz_1e21_V_per_m2": -2.08, "asymmetry": 0.79, "Vzz_axis": "at right angles to c", "isotope": "137Ba", "quadrupole_coupling_size_MHz": 11.9, "highest_NQR_line_MHz": 6.53}, "Pd1": {"Vzz_1e21_V_per_m2": 5.06, "asymmetry": 0.0, "isotope": "105Pd", "quadrupole_coupling_size_MHz": 80.8, "highest_NQR_line_MHz": 24.2}, "Pd2": {"Vzz_1e21_V_per_m2": 5.42, "asymmetry": 0.0, "isotope": "105Pd", "quadrupole_coupling_size_MHz": 86.5, "highest_NQR_line_MHz": 25.9}, "Pd3": {"Vzz_1e21_V_per_m2": 2.85, "asymmetry": 0.72, "isotope": "105Pd", "quadrupole_coupling_size_MHz": 45.5, "highest_NQR_line_MHz": 12.6}, "Ag": {"Vzz_1e21_V_per_m2": 6.04, "asymmetry": 0.0}, "Sn1": {"Vzz_1e21_V_per_m2": -9.76, "asymmetry": 0.0}, "Sn2": {"Vzz_1e21_V_per_m2": -2.18, "asymmetry": 0.57}}}, "structure": {"cell": {"a": 4.751, "c": 10.707}, "sites": [["Ba", "2g", 0, 0.5, 0.2519], ["Pd", "1a", 0, 0, 0], ["Pd", "1b", 0.5, 0.5, 0], ["Pd", "2g", 0, 0.5, 0.6313], ["Ag", "1c", 0.5, 0.5, 0.5], ["Sn", "1d", 0, 0, 0.5], ["Sn", "2g", 0, 0.5, 0.8836]], "relaxed_in": "r²SCAN", "starting_structure": "a calculated one from the Alexandria database"}, "ground_state": {"method": "r²SCAN", "program": "our DFT code", "energy_above_hull_meV_per_atom": 21, "magnetic_order": "none"}, "notes_on_the_results": {"notes": ["The gradient at Pd1, Pd2 and Pd3 is what is left of large parts that cancel. In our repeats of gradients over 0.3 × 10²¹ V/m² that passed our other checks, our DFT code's and VASP's sizes differed by over a quarter at 3 of 36 sites of Pd and 12 of 55 of Pt.", "At Pd1, Pd2, Pd3, Ag, Sn1 and Sn2, a coarser mesh of k-points may change the gradient by up to a quarter, or by 0.04 × 10²¹ V/m² where it is small."]}, "run_times": {"this_property": ["Our DFT code, r²SCAN single point with electric field gradients, 2 runs (10 atoms): 20 s (768 k-points) and 36 s (1,620 k-points) on 16 vCPUs (AMD EPYC)."]}}